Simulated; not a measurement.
{"formula": "C6H6AgNO3S", "space_group": "P2_1/c", "property": "point defect", "of": {"defect": "O vacancy", "site": ["O", "4e", 0.1247, 0.7263, 0.2069]}, "method": {"name": "r²SCAN+rVV10 supercell at one k-point, searched from several starting structures in PBEsol, corrected for its size, and set against HSE06's band edges", "program": "VASP 6.6.1, with our DFT code for the band edges and the permittivity, and pydefect 0.10.1 for the correction", "known_error": "Seven anion vacancies' levels were 0.6 eV from measured ones on average; formation energies were 0.5 eV off for Schottky and Frenkel pairs, nearly all in halides, and a like calculation of neutral oxygen vacancies was 0.8 eV off."}, "notes": ["Charges from +2 to −2 were calculated, in a supercell of 72 atoms whose images lie 8.8 Å apart. There, at one mean-value k-point, away from Γ, VASP relaxed nine defect structures with PBEsol, and then, with r²SCAN+rVV10, the best at each charge that the defect held. A relaxation stops, often at its first step in the second functional, once it is predicted to gain under 4 meV more in the first or 8 meV in the second, and that gain is counted. One that runs out of steps may have up to 50 meV left. The size correction (after Kumagai and Oba) uses a static permittivity of 4.2 to 5.2 by axis. Of three sites it is on the one that is lowest at a charge of 0, by 0.13 and 0.20 eV in PBEsol. Its other charges were started only there, and on another site its levels may differ.", "Only the nearest neighbours are listed, so longer bonds may be left out.", "The remaining notes are on the crystal's structure and ground state.", "r²SCAN+rVV10 puts Cu's and Ag's filled d levels too high, so such a compound's gap is typically 0.6 to 1.1 eV too narrow, and can close."], "caution": "Some of these results are doubtful; see the notes after them.", "structure": {"cell": {"a": 9.104, "b": 8.778, "c": 9.383, "beta": 100.9}, "sites": [["Ag", "4e", 0.0398, 0.2173, 0.1153], ["C", "4e", 0.3257, 0.093, 0.6258], ["C", "4e", 0.3716, 0.615, 0.7571], ["C", "4e", 0.3812, 0.0334, 0.7633], ["C", "4e", 0.4224, 0.1648, 0.5476], ["C", "4e", 0.4265, 0.676, 0.8941], ["C", "4e", 0.4674, 0.5433, 0.6793], ["O", "4e", 0.1067, 0.5046, 0.7608], ["O", "4e", 0.1247, 0.7263, 0.2069], ["O", "4e", 0.1652, 0.5822, 0.5285], ["N", "4e", 0.1712, 0.0803, 0.5673], ["H", "4e", 0.127, -0.0101, 0.613], ["H", "4e", 0.1519, 0.0657, 0.4573], ["H", "4e", 0.3053, 0.522, 0.3231], ["H", "4e", 0.3513, 0.7319, 0.9546], ["H", "4e", 0.3789, 0.2103, 0.4403], ["H", "4e", 0.4221, 0.4945, 0.5744], ["S", "4e", 0.1792, 0.6202, 0.6827]], "relaxed_in": "r²SCAN+rVV10", "starting_structure": "a measured one from the Crystallography Open Database"}, "values": {"stable_charges": null, "transition_levels": null, "formation_energy_with_fermi_level_at_valence_band_top_eV": null, "formation_energy_with_fermi_level_in_mid_gap_eV": null}, "ground_state": {"method": "r²SCAN+rVV10", "program": "our DFT code", "energy_above_hull_meV_per_atom": 235, "magnetic_order": "none"}, "notes_on_the_results": {"notes": ["The band edges are HSE06's, by our DFT code, 4.2 eV apart. Aligned by the mean electrostatic potential, HSE06's valence-band top lies 0.51 eV below r²SCAN+rVV10's, and its conduction-band bottom 0.41 eV above r²SCAN+rVV10's, whose gap is 3.30 eV with the supercell's settings. Unless it is said below, a deep level stays put while those edges move, so its depth changes by that edge's shift.", "The defect's levels aren't settled, since at a charge of −2 a run didn't finish or didn't settle.", "The study goes on without counting those runs of the defect, so none of the numbers below is settled. That leaves no calculated state at a charge of −2, though one there may be stable. It may lie far lower, so any formation energy below may be far too high, and any charge beyond those that were calculated is a guess. As the Fermi level rises through the gap, the defect's charge goes from 0 to −1. (0/−1) lies 3.74 eV above the valence-band top and 0.48 eV below the conduction-band bottom.", "At a charge of 0, its nearest S (at first 1.47 Å away) moves about 0.05 Å inwards. At a charge of −1, with one unpaired electron and 56% of the atoms' spin on two Ag, one Ag atom nearby moves 1.5 Å towards the site, and then has 1 O at 2.42 Å, 1 N at 2.44 Å, 1 S at 2.61 Å, 3 H at 2.71 to 2.84 Å and 1 Ag at 2.78 Å.", "Formation energy, not settled: 0.50 eV with the Fermi level in mid-gap (0.50 eV at the valence-band top and 0.02 eV at the conduction-band bottom), with a chemical potential, counted from the element at 0 K, of −2.36 eV for O, in equilibrium with elemental C, solid H₂O from the Materials Project, solid (NH₄)₄(CO₃)(HCO₃)₂·H₂O from the Materials Project and solid NH₄HCO₃ from the Materials Project. By these energies the crystal can't form from H₂, N₂ and O₂ at 1000 K and 1 bar (−0.71 eV for H, −1.03 eV for N and −1.10 eV for O), so, of the growths that its competing phases allow, the one that needs the least of those gases is taken, whether or not it is the best. These energies put the crystal 235 meV per atom above its competing phases of other formulas, so it is taken as level with them, which narrows the chemical potentials' range or fixes them.", "At a charge of −1 the defect can capture a hole from the valence-band top, which frees 3.74 eV. Its luminescence isn't settled, since its levels aren't, so these numbers are only for information. The atoms then move, by 13.3 amu^½ Å in mass-weighted distance, and give 1.19 eV to phonons, so the emission peaks at 2.55 eV. Of that relaxation, 0.22 eV is the correction for the cell's size, mostly for the ions' polarisation beyond it. The motion and its forces are only those within the cell. By the forces that set off that motion, the phonons' mean energy is 46 meV, and so the Huang–Rhys factor is 26. That makes the band 0.55 eV wide at half its height in the cold, and 0.65 eV at 300 K. The two states' parabolas cross 1.4 eV up, which is the classical barrier to capture without light. Any error in HSE06's gap passes into these energies.", "At a charge of −2 at least one starting structure didn't settle, or rearranged the whole cell, and is left out."]}, "run_times": {"this_property": ["Our DFT code, r²SCAN single point, 2 runs (72 atoms): 11 s (18 k-points) and 20 s (60 k-points) on 16 vCPUs (AMD EPYC).", "Our DFT code, r²SCAN single point with band energies, 5 runs (72 atoms): from 12 s (24 k-points, bands at 4 k-points) to 28 s (18 k-points, bands at 47 k-points) on 16 vCPUs (AMD EPYC), summing to 1.8 min.", "Our DFT code, HSE06 single point with band energies (72 atoms, 8 k-points, bands at 1 k-point): 2.1 min on 32 vCPUs (Intel Xeon).", "Our DFT code, r²SCAN DFPT Γ-point phonons, permittivity and Born charges with their ground state (72 atoms, 18 k-points, further k-points of its own for the field's response): 3.9 min on 16 vCPUs (AMD EPYC).", "pydefect, finite-size charge corrections, 9 runs: 2 to 3 s each on 4 vCPUs (Intel Xeon), summing to 21 s.", "Its runs, timed or not, include those on the perfect crystal, and any on an element, but not those behind its hull of competing phases."]}}